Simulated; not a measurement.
{"what": "The passage of one O₂ molecule from the gas through graphene with a four-atom hole (one C and its three neighbours).", "series": ["Gases through graphene with a four-atom hole (one C and its three neighbours) (the gas changes)", "O₂ through openings in graphene (the opening changes)"], "method": "Plane-wave PAW DFT in VASP 6.6.1, with Gaussian smearing of 0.05 eV, and a correction of the energy for the cell's dipole. Structures, and every value that names no other method, are from r²SCAN+rVV10 on a shifted 2×2 k-mesh, at its own lattice constant. Structures, paths and vibrations are on quicker settings (450 eV, coarser grids and softer datasets), and the values under energies are single points at 500 eV. At each minimum and top the next lower total moment was tried too. So was the next higher, if the free guest and the empty sheet have that much, if moments were opposed, or if the gap for turning a spin was under 1.2 eV. Where a low-lying state had two or more unpaired electrons on separate atoms, one start with those opposed was tried as well. The values of HSE06+D3(BJ), rev-vdW-DF2, RPBE+D3(0) are single points at those structures, from r²SCAN+rVV10's lowest spin state and any of another total within 0.4 eV, and not their own minima or saddles. D3 is added by the library dftd3, with no three-body term. Each value under energies includes the change that r²SCAN+rVV10 gave on a shifted 4×4 k-mesh. The periodic cell is neutral, with one guest, and the sheet free-standing, with no substrate or field. Spin is collinear, with no spin–orbit coupling. Energies are static, with no zero-point or thermal terms, except where they say so.", "search": "The learned potential PET-MAD-S 1.6 proposed the structures. It relaxed the gas from 36 random places and turns within the sheet, each at a fixed height and within 2.7 Å of the defect's middle, and from ten above it. From 3 of the lowest of those in which the gas and the sheet stayed whole, it pulled the gas out to both sides, which gave 3 whole ways through. r²SCAN+rVV10 followed the lowest 2 unlike ones from end to end, by our own optimiser: each image was relaxed across the path, with a spring to its proposed place, and the saddles of any highest humps were then converged with no spring. A saddle's order was tested only in the gas's own vibrations. Minima were relaxed in r²SCAN+rVV10 with every atom free and the cell fixed. No way was tried on which the gas comes out in pieces or changes atoms with the sheet, and reactions weren't searched for, so a lower route or minimum may exist.", "lab_check": "This kind missed four of its five marks against measurements, in r²SCAN+rVV10, one of them only for want of two rates. The barriers out of bilayer silica's cage for Ar, Kr and Xe are 1% under, 11% over and 22% over those that we infer from release temperatures on Ru (Zhong et al., Adv. Funct. Mater. 29, 1806583), so their rise from Ar to Xe is 57% too steep. Ten wells on graphene are 19% deeper in all than values scaled from graphite's, and neon's twice as deep. Three wells' heights are within 4%. Of twelve measured limits on rates through perfect sheets, ten are met, and for two we have no rate. We found no measured barrier for a known vacancy, boundary or hole, so those are unchecked.", "known_errors": "The search can miss a lower path or minimum. Eight random cases were searched again, harder and from another seed: seven gave the same within 2 meV, and one a top 16% higher. In cells 1.8 times as large, three cases on graphene and h-BN had tops and wells within 7%. The other functionals are at the main one's lattice constant, so part of their spread is strain. In graphene and h-BN, RPBE gains about 0.8 eV for each Å by which the sheet's bonds lengthen in all, which can be most of a low barrier, and rev-vdW-DF2 a third of that. On the chalcogenides that turns the relaxations' noise into up to 0.01 eV, or all of helium's well. ", "definitions": "Energies count from the free, relaxed gas and the empty sheet, unless they say otherwise. The path runs from above the sheet to below it. A height is that of the gas's centre of mass over the sheet's middle plane, as that lies about the opening. A well is a minimum in which the gas is whole, and none of its atoms lies within 1.2 times their covalent radii's sum of one of the sheet's. A minimum that fails that test counts as bonded, but for a noble gas's. The energy that is simply called the well's is that of the lowest before the path's first hump, or where the faces are alike, of any deeper one after its last, whose mirror image would come first. One within the opening is any between the first and last humps, and can lie outside the sheet. The contacts are the shortest, and the tightest for the atoms' covalent radii, and needn't be whole shells. An element's widening is the mean move, away from the gas and within the sheet's plane, of its atom that is nearest to the gas and any up to 0.3 Å further. A tilt is the angle of the molecule's axis from the upward normal.", "doubts": ["Some of these results are doubtful; see the notes after them."], "empty_sheet": {"cell": "C68", "lattice_constant_A": 2.456, "faces_are_alike": true, "widest_straight_channel_radius_to_the_nuclei_A": 2.25, "buckling_A": 0.0, "cell_moment_muB": {"r²SCAN+rVV10": 1.0, "HSE06+D3(BJ)": 1.0, "rev-vdW-DF2": 0.01, "RPBE+D3(0)": 0.01}, "about_the_moments": "On the finer k-mesh r²SCAN+rVV10 gives the cell 1.22 μB, so these moments come partly from the coarser one.", "about": "It was relaxed from the lowest form that an earlier search, in our DFT code, had found from starts near the plain cut. One whose atoms have hopped to other sites could be lower.", "largest_move_as_the_opening_relaxed_A": 0.43}, "free_gas": {"bonds_A": ["O–O 1.223"], "moment_muB": {"r²SCAN+rVV10": 2.0, "HSE06+D3(BJ)": 2.0, "rev-vdW-DF2": 2.0, "RPBE+D3(0)": 2.0}}, "outcome": "In r²SCAN+rVV10 the cell's moment at the top isn't that of the empty sheet and the free gas, so the top and any rate assume that the spin changes freely on the way. On the way one of the gas's own bonds stretches to 2.5 Å, and then forms again. No well is given, as the one that was found proved unreliable. The search met a minimum in which the gas has broken, 4.61 eV under the free gas in r²SCAN+rVV10, which includes any change in the sheet's own form. The barrier to that wasn't calculated.", "energies": {"top_over_the_free_gas_eV": {"r²SCAN+rVV10": 0.96, "HSE06+D3(BJ)": 1.07, "rev-vdW-DF2": 0.95, "RPBE+D3(0)": 1.38}, "bonded_minimum_over_the_free_gas_eV": {"r²SCAN+rVV10": -4.61, "HSE06+D3(BJ)": -4.63, "rev-vdW-DF2": -4.41, "RPBE+D3(0)": -3.94}}, "the_gas's_vibrations_per_cm": {"about": "Harmonic, with the sheet held still, and negative where imaginary. Those under about 100 are within the noise.", "free": [1645], "at_the_top": [83, 264, 355, 655, 1040], "along_the_path": -69}, "what_zero_point_energy_would_add_to_the_top_eV": 0.047, "bonded_minimum": {"height_A": -0.02, "from_the_axis_A": 1.61, "tilt_degrees": 15, "own_bonds_A": ["O–O 2.747"], "closest_contacts_A": ["O to C 1.23", "O to C 1.23"], "bader_charge_e": -2.25, "largest_move_of_a_sheet_atom_A": 0.69, "sheet_bonds_opened": ["C–C from 1.74 to 2.73 Å"], "cell_moment_muB": 0}, "top_of_the_path": {"height_A": 1.97, "from_the_axis_A": 1.81, "tilt_degrees": 29, "own_bonds_A": ["O–O 1.340"], "closest_contacts_A": ["O to C 1.47"], "bader_charge_e": -0.6, "widening_A": {"C": 0.23}, "largest_move_of_a_sheet_atom_A": 0.45, "sheet_bonds_opened": ["C–C from 1.74 to 2.42 Å"], "cell_moment_muB": {"r²SCAN+rVV10": 2.0, "HSE06+D3(BJ)": 2.0, "rev-vdW-DF2": 1.0, "RPBE+D3(0)": 1.02}, "largest_opposed_moments_in_the_atoms'_spheres_muB": {"r²SCAN+rVV10": [0.55, -0.24], "HSE06+D3(BJ)": [0.59, -0.27]}, "about_the_moments": "On the finer k-mesh r²SCAN+rVV10 gives the cell 1.49 μB, so these moments come partly from the coarser one.", "energy_of_deforming_the_sheet_alone_eV": 1.24}, "path": {"about": "In r²SCAN+rVV10 on the quicker settings and the coarser mesh, with the smearing's entropy. Here energies count from the first image, in which the gas is already near the sheet. The images include the saddles that were climbed. The others are only roughly relaxed, on springs, and can lie a few per cent over those. Of two humps that mirror each other only one was climbed.", "images_height_A": [3.37, 2.98, 2.67, 2.53, 2.54, 2.4, 1.97, 1.74, 1.46, 1.25, 1.03, 0.8, 0.58, 0.35, -0.01, -0.35, -0.59, -0.82, -1.05, -1.25, -1.31, -1.4, -1.85, -1.99, -2.22, -2.43, -2.63, -2.98, -3.37], "images_eV": [0.0, -0.01, 0.07, 0.13, 0.16, 0.32, 1.04, 0.27, -0.47, -0.79, -0.92, -0.9, -0.72, -0.47, -0.35, -0.49, -0.73, -0.91, -0.92, -0.78, -1.83, -1.89, -0.38, 0.83, 0.54, 0.25, 0.12, 0.0, 0.01], "images_tilt_degrees": [69, 83, 80, 73, 66, 53, 29, 32, 21, 7, 8, 25, 47, 74, 89, 71, 45, 24, 7, 9, 22, 34, 43, 42, 52, 66, 77, 78, 65], "images_cell_moment_muB": [3.0, 3.0, 3.0, 0.0, 0.0, 0.0, 2.0, 1.0, 1.0, 1.0, 1.0, 1.0, 1.0, 0.0, 0.0, 0.0, 1.0, 1.0, 1.0, 1.0, 1.7, 1.6, 1.0, 1.0, 1.0, 1.0, 2.3, 3.0, 3.0], "saddles": [{"height_A": 1.97, "eV": 1.04}]}, "structures": {"about": "Cartesian positions in Å, from r²SCAN+rVV10, of the guest and then of 24 of the sheet's atoms about its way.", "cell": [[14.737, 0.0, 0.0], [-7.368, 12.762, 0.0], [0.0, 0.0, 14.0]], "empty": ["C -0.87 2.08 0.00", "C -1.16 3.49 0.00", "C 1.37 -1.79 0.00", "C 2.45 -2.76 0.00", "C 2.23 -0.29 0.00", "C 3.61 -0.74 0.00", "C 0.87 2.08 0.00", "C 2.08 1.20 0.00", "C 0.00 4.28 0.00", "C 1.16 3.50 0.00", "C -4.85 -0.02 0.00", "C -3.61 -0.74 0.00", "C -4.81 1.39 0.00", "C -2.44 -4.19 0.00", "C -1.20 -4.86 0.00", "C -3.71 -2.14 0.00", "C -2.45 -2.76 0.00", "C -2.24 -0.29 0.00", "C -3.50 2.02 0.00", "C -2.09 1.21 0.00", "C -3.61 3.47 0.00", "C 0.00 -4.04 0.00", "C -1.37 -1.79 0.00", "C 0.00 -2.41 0.00"], "bonded_minimum": ["O 0.38 1.61 -1.35", "O -0.35 1.60 1.30", "C -1.23 2.05 0.57", "C -1.23 3.51 0.18", "C 1.38 -1.80 -0.04", "C 2.45 -2.74 0.00", "C 2.37 -0.22 -0.09", "C 3.69 -0.75 0.00", "C 1.24 2.06 -0.59", "C 2.39 1.22 -0.19", "C 0.00 4.19 0.00", "C 1.23 3.51 -0.18", "C -4.90 -0.02 0.01", "C -3.69 -0.75 0.00", "C -4.90 1.39 0.03", "C -2.44 -4.18 -0.02", "C -1.20 -4.84 -0.01", "C -3.74 -2.15 -0.02", "C -2.45 -2.74 0.00", "C -2.37 -0.23 0.08", "C -3.63 2.03 0.09", "C -2.39 1.22 0.18", "C -3.67 3.48 0.12", "C 0.00 -4.02 0.00", "C -1.38 -1.80 0.03", "C 0.00 -2.40 0.00"], "top_of_the_path": ["O -1.44 -0.43 1.40", "O -2.08 -0.38 2.57", "C -0.97 2.16 0.03", "C -1.19 3.56 -0.02", "C 1.39 -1.90 -0.05", "C 2.47 -2.79 -0.03", "C 2.25 -0.29 -0.01", "C 3.61 -0.75 0.01", "C 0.88 2.09 0.02", "C 2.08 1.20 0.00", "C 0.00 4.31 -0.02", "C 1.15 3.50 0.00", "C -4.87 0.01 0.09", "C -3.63 -0.70 0.21", "C -4.84 1.42 0.03", "C -2.43 -4.24 -0.03", "C -1.19 -4.91 -0.06", "C -3.66 -2.10 0.13", "C -2.41 -2.80 -0.01", "C -2.36 -0.01 0.33", "C -3.56 2.11 -0.02", "C -2.23 1.41 0.07", "C -3.64 3.53 -0.06", "C 0.04 -4.14 -0.07", "C -1.22 -2.09 -0.14", "C 0.08 -2.61 -0.07"]}, "notes_on_the_results": {"doubts": ["Another proposed path gave no reliable top, and could be lower.", "3 of the proposed minima didn't relax in DFT, and could be lower."]}, "run_times": ["r²SCAN+rVV10 relaxations of the perfect sheet's unit in VASP, at eight lattice constants (2 atoms): 292 s on 8 vCPUs (AMD EPYC).", "r²SCAN+rVV10 relaxation in VASP, with any trials of other spin states, 6 runs (68 to 70 atoms): 2,876 to 24,952 s each on 16 vCPUs (AMD EPYC, Intel Xeon).", "r²SCAN+rVV10 relaxation in VASP, with any trials of other spin states (2 atoms): 500 s on 8 vCPUs (AMD EPYC).", "a search for resting places and paths, by the learned potential PET-MAD-S 1.6 (70 atoms): 997 s on 8 vCPUs (AMD EPYC).", "r²SCAN+rVV10 relaxation of one image across its path, in VASP, 163 runs (70 atoms): 816 to 15,777 s each on 16 vCPUs (AMD EPYC, Intel Xeon).", "r²SCAN+rVV10 search for a saddle in VASP, which didn't settle, 5 runs (70 atoms): 8,195 to 26,822 s each on 16 vCPUs (AMD EPYC, Intel Xeon).", "r²SCAN+rVV10 search for a saddle in VASP, with the guest's vibrations and any trials of other spin states there (70 atoms): 15,276 s on 16 vCPUs (AMD EPYC).", "single points in VASP, with any trials of other spin states, by r²SCAN+rVV10, rev-vdW-DF2, RPBE+D3(0), 4 runs (68 to 70 atoms): 4,340 to 11,977 s each on 16 vCPUs (AMD EPYC).", "single points in VASP, with any trials of other spin states, by r²SCAN+rVV10, HSE06+D3(BJ), 4 runs (68 to 70 atoms): 1,925 to 10,915 s each on 32 vCPUs (AMD EPYC).", "single points in VASP, with any trials of other spin states, by r²SCAN+rVV10 (68 atoms): 6,737 s on 16 vCPUs (Intel Xeon).", "the guest's vibrations by finite differences, in r²SCAN+rVV10, in VASP (2 atoms): 1,235 s on 8 vCPUs (AMD EPYC).", "single points in VASP, with any trials of other spin states, by r²SCAN+rVV10, rev-vdW-DF2, RPBE+D3(0) (2 atoms): 596 s on 8 vCPUs (AMD EPYC).", "single points in VASP, with any trials of other spin states, by r²SCAN+rVV10, HSE06+D3(BJ) (2 atoms): 380 s on 8 vCPUs (AMD EPYC).", "single points in VASP, with any trials of other spin states, by r²SCAN+rVV10 (2 atoms): 155 s on 8 vCPUs (AMD EPYC)."]}